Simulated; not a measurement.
{"formula": "CaYAgS3", "space_group": "C2/m", "property": "dielectric response", "method": {"name": "r²SCAN perturbation theory, at 0 K", "program": "dft", "known_error": "In our tests against measurements, in r²SCAN, electronic permittivities over 5, in transition metals' compounds, were typically 16% too high (12 crystals)."}, "notes": ["In our tests on crystals that have gaps under 1.5 eV and no Pb or Bi, the electronic permittivity was up to 40% off.", "The indices and the reflectance, at normal incidence, hold well below the gap and above the vibrations, and the polarisability is by Clausius and Mossotti's relation. A single permittivity is a mean over directions, and the single index and the reflectance follow from the mean electronic permittivity. The principal indices are listed lowest first, and the birefringence is their spread.", "Tensors have x along a and y in the plane of a and b, and a Born tensor is that of the atom at its site's listed position, with a row for each direction of the field. An element's sites are numbered in the structure's order.", "The listed frequencies are harmonic, at Γ and transverse, with each degenerate set given once, and a negative one is imaginary. Stability away from Γ wasn't calculated.", "The remaining notes are on the crystal's structure and ground state.", "r²SCAN puts Cu's and Ag's filled d levels too high, so such a compound's gap is typically 0.6 to 1.1 eV too narrow, and can close."], "caution": "Some of these results are doubtful; see the notes after them.", "structure": {"cell": {"a": 17.176, "b": 3.88, "c": 8.197, "beta": 103.94}, "sites": [["Ag", "4i", 0.0249, 0, 0.7146], ["Ca", "4i", 0.369, 0, 0.9288], ["Y", "4i", 0.3348, 0, 0.4094], ["S", "2a", 0, 0, 0], ["S", "2d", 0, 0.5, 0.5], ["S", "4i", 0.1711, 0, 0.3538], ["S", "4i", 0.1826, 0, 0.8327]], "relaxed_in": "r²SCAN", "starting_structure": "a calculated one from the Open Quantum Materials Database"}, "values": {"static_permittivity": null, "electronic_permittivity": 6.25, "ionic_permittivity": null, "refractive_index": 2.5, "principal_refractive_indices": [2.486, 2.5, 2.514], "birefringence": 0.028, "reflectance_below_the_gap": 0.184, "electronic_polarisability_Å3_per_formula_unit": 20.1, "static_permittivity_tensor": null, "electronic_permittivity_tensor": [[6.19, 0, -0.04], [0, 6.25, 0], [-0.04, 0, 6.3]], "born_charges_e": [{"site": "Ag", "mean": 1.03, "tensor": [[0.93, 0, 0.07], [0, 0.96, 0], [0.05, 0, 1.2]]}, {"site": "Ca", "mean": 2.69, "tensor": [[2.6, 0, 0.26], [0, 2.63, 0], [0.11, 0, 2.84]]}, {"site": "Y", "mean": 3.73, "tensor": [[4.16, 0, -0.41], [0, 4.08, 0], [-0.01, 0, 2.95]]}, {"site": "S1", "mean": -2.23, "tensor": [[-2.43, 0, -0.07], [0, -2.09, 0], [-0.02, 0, -2.16]]}, {"site": "S2", "mean": -2.45, "tensor": [[-3.32, 0, -0.56], [0, -2.31, 0], [-0.6, 0, -1.73]]}, {"site": "S3", "mean": -2.56, "tensor": [[-2.53, 0, 0.23], [0, -2.71, 0], [0.05, 0, -2.44]]}, {"site": "S4", "mean": -2.55, "tensor": [[-2.3, 0, 0.16], [0, -2.76, 0], [0.11, 0, -2.61]]}], "infrared_active_frequencies_cm-1": [-18, 54, 66, 70, 94, 149, 159, 171, 188, 191, 202, 202, 221, 237, 251, 270, 301, 323], "permittivity_that_each_adds": null, "other_optical_frequencies_cm-1": [55, 65, 87, 87, 119, 124, 145, 164, 180, 203, 214, 221, 239, 263, 285], "highest_polar_longitudinal_frequency_cm-1": 335}, "ground_state": {"method": "r²SCAN", "program": "dft", "energy_above_hull_meV_per_atom": 45, "magnetic_order": "none"}, "notes_on_the_results": {"notes": ["The least direct gap is only 1.02 eV in r²SCAN, whose gaps are usually too narrow, so the electronic permittivity and the figures that grow with it may be too large. In our tests r²SCAN's ε∞ was 7% above measurement in GaAs, but 29% in Cu₂O, whose band edge has d states.", "The static permittivity is too unsure to count as a result. A polar vibration, at 18i cm⁻¹, is too near zero to tell whether the crystal would distort, since for such a vibration a real frequency under 20 cm⁻¹ can't be told from an imaginary one. From the electrons and the real vibrations alone, the static permittivity would be 16.6 along b, and from 14.8 to 18.8 in the plane of a and c, with a mean of 16.7.", "The lowest optical vibration's kinetic energy is 58% Ag, 22% S and 12% Ca, and the highest one's 92% S.", "By site, the lowest vibration's kinetic energy is 58% Ag, 15% S1 and 12% Ca.", "The structure's symmetry forbids piezoelectricity."]}, "run_times": {"this_property": ["r²SCAN DFPT Γ-point phonons, permittivity and Born charges with their ground state (12 atoms, 96 k-points, further k-points of its own for the field's response): 1.8 min on 16 vCPUs (Intel Xeon).", "r²SCAN DFPT Γ-point phonons with their ground state (12 atoms, 405 k-points): 69 s on 16 vCPUs (AMD EPYC).", "Together these used 48 vCPU-minutes."]}}